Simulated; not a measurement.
{"formula": "CsKFe2S4", "space_group": "C2", "property": "magnetic ground state among collinear orders", "method": {"name": "r²SCAN+rVV10", "program": "dft", "known_error": "On insulators without a U in our tests, it told rightly whether a magnet has a net moment or is an antiferromagnet in 124 of 135, missed measured ordered moments by 0.4 μB on average, and gave an order to 9 of 22 that really have none. Its competing phases and elements may have used any of our builds. Put on one zero, their energies agreed within 0.13 meV per atom in nine of ten, but about one magnetic run in fifty ended in another state."}, "notes": ["The moments are spins alone, and a site's is that within a sphere whose radius is about 0.4 of its atom's shortest bond.", "A label such as Fe1 counts that element's sites, in the structure's order.", "Without a U, the gap in r²SCAN+rVV10 of a compound with moments on an open d shell can be several times too narrow."], "caution": "Some of these results are doubtful; see the notes after them.", "structure": {"cell": {"a": 7.189, "b": 11.79, "c": 5.448, "beta": 112.12}, "sites": [["Cs", "2a", 0, 0, 0], ["K", "2b", 0, 0.2888, 0.5], ["Fe", "2a", 0, 0.6466, 0], ["Fe", "2b", 0, 0.6512, 0.5], ["S", "4c", 0.1837, 0.5419, 0.3455], ["S", "4c", 0.1941, 0.7518, 0.8499]], "relaxed_in": "r²SCAN+rVV10", "starting_structure": "a calculated one from the Open Quantum Materials Database"}, "values": {"magnetic_order": "ferrimagnetic", "kind_of_order_is_decided_in_this_method": true, "net_moment_μB_per_formula_unit": 0.0, "site_moments_μB": {"Fe1": 3.25, "Fe2": -3.25}, "list_of_orders": [{"order": "the ground state's order (spins opposed in all of the Fe1–Fe2 pairs at 2.72 Å, all at 6.66 Å and all at 6.86 Å)", "energy_meV_per_magnetic_atom": -598}, {"order": "spins opposed in all of the Fe1–Fe2 pairs at 2.72 Å, all at 6.66 Å and none at 6.86 Å", "energy_meV_per_magnetic_atom": -597}, {"order": "spins opposed in all of the Fe1–Fe2 pairs at 2.72 Å, none at 6.66 Å and half at 6.86 Å", "energy_meV_per_magnetic_atom": -592}, {"order": "spins opposed in half of the Fe1–Fe2 pairs at 2.72 Å, half at 6.66 Å and all at 6.86 Å", "energy_meV_per_magnetic_atom": -239}, {"order": "parallel spins", "energy_meV_per_magnetic_atom": 0}]}, "ground_state": {"method": "r²SCAN+rVV10", "program": "dft", "energy_above_hull_meV_per_atom": 14}, "notes_on_the_results": {"notes": ["By their coarse meshes of k-points, the list's energies can be several meV off.", "Its opposed Fe moments are equal, as in an antiferromagnet, and it counts as ferrimagnetic only because no symmetry relates their sites. Spins are opposed in all of the Fe1–Fe2 pairs at 2.72 Å.", "This is the lowest state found from 22 collinear starts. The list's distances and energies, per Fe, are from rougher runs with fewer k-points, on one structure close to the final one. With the two compared states relaxed and with the full k-points, this state lies 577 meV per Fe below parallel spins. The list leaves out further states, from +118 up. In the list, the state at 0 is a metal.", "Parallel spins stay a metal, where this order has a gap. They may have missed a filling of the orbitals that would give them one too, so the difference between the two may not be a coupling of the spins."]}}